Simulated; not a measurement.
{"material": "β-AlGaO₃/β-AlIn₀.₂₅Ga₀.₇₅O₃ on β-AlGaO₃(001)", "family": "junctions of β-Ga₂O₃'s alloys", "design": {"substrate": "beta-AlGaO3", "face": "001", "first": "beta-AlGaO3", "second": "beta-AlIn0.25Ga0.75O3"}, "junction": "β-AlGaO₃/β-AlIn₀.₂₅Ga₀.₇₅O₃ on β-AlGaO₃(001)", "structure": "β-gallia", "substrate": "β-AlGaO₃", "face": "(001)", "method": {"program": "dft", "version": "0.2.0 for most permittivities and relaxations of superlattices", "settings": "PAW at 520 eV. Each layer is relaxed in r²SCAN as a strained bulk crystal. Its band edges are those of a dielectric-dependent hybrid, which is PBE0 with its share of exact exchange set once to the inverse of the layer's electronic permittivity in r²SCAN. r²SCAN adds the shifts from a finer k-mesh and from spin–orbit coupling. The potentials at the atoms of an r²SCAN superlattice line up the two layers, whose middles are held while the interfaces relax, and the barriers are the mean of its two interfaces'."}, "check_against_measurements": {"summary": "The barrier for electrons was compared with 10 measured junctions of β-(Al,Ga)₂O₃ on β-Ga₂O₃ (Bhuiyan et al., 2020, 2021 and 2023; Wakabayashi et al., 2018), each a valence offset from photoemission plus measured gaps, with up to 52% Al, which was rounded to eighths. Its mean error was 0.07 eV in a value and 0.12 eV in a change between two junctions, but nine of the ten come from one laboratory and are uncertain by 0.15 to 0.2 eV, and four are on (100), which isn't offered here since its calculated value depends by up to 0.2 eV on where the alloy's cell is cut. The barrier for holes, on which the type of alignment rests, failed its check, and the face's effect, alloys with In or more Al, other substrates and the gaps are unchecked.", "properties": {"barrier for electrons": {"bar": "met", "least_change_taken_as_resolved": "0.2 eV"}}, "failed": {"barrier for holes": "an error in a change of 0.133 eV, against a bar of 0.06 and 0.125 for predicting no change"}}, "warnings": "An alloy is one small ordered cell, the interfaces are undoped, and the atoms don't vibrate. Whether a layer could be grown, or would relax its strain, separate or take another structure, is untested.", "definitions": "The barrier for electrons is the second layer's conduction edge less the first's, and that for holes is the first's valence edge less the second's. Of the four methods, the last is the result, and the only one that the check against measurements speaks of. The substrate only sets the lattice in the plane. Strain is positive under tension, against a lattice that in an alloy is interpolated linearly between calculated ones.", "barriers_from_the_first_layer_into_the_second_eV": {"r²SCAN": {"electrons": -0.436, "holes": 0.036}, "HSE06": {"electrons": -0.461, "holes": 0.019}, "dielectric-dependent hybrid": {"electrons": -0.491, "holes": -0.016}, "that hybrid with spin–orbit coupling": {"electrons": -0.49, "holes": -0.016}}, "calculated_alignment": "between straddling and staggered, as one barrier is under 0.1 eV", "layers": [{"material": "β-AlGaO₃", "is_an_ordered_model_of_an_alloy": true, "strains_along_the_cell_vectors_in_the_plane_percent": [0.0, 0.0], "principal_strains_in_the_plane_percent": [0.0, 0.0], "strain_along_the_growth_percent": -0.18, "mean_bonds_A": {"Al–O": 1.931, "Ga–O in tetrahedra": 1.842}, "electronic_permittivity_r2scan": 3.34, "share_of_exact_exchange": 0.299, "orbitals_of_the_edges_r2scan": {"valence": {"O 2p": 0.982, "Ga 4p": 0.007}, "conduction": {"O 2s": 0.309, "O 2p": 0.058, "Al 3s": 0.198, "Ga 4s": 0.426, "Ga 4p": 0.008}}, "gap_eV": {"r²SCAN": 3.946, "HSE06": 5.096, "dielectric-dependent hybrid": 6.348, "that hybrid with spin–orbit coupling": 6.349}, "structure_before_relaxing_A": {"symbols": ["O", "O", "O", "O", "O", "O", "O", "O", "O", "O", "O", "O", "Al", "Al", "Al", "Al", "Ga", "Ga", "Ga", "Ga"], "cell": [[12.031, 0.0, 0.0], [0.0, 2.974, 0.0], [-1.37547, 0.0, 5.545978]], "positions": [[1.833813, 0.0, 0.610058], [7.849313, 1.487, 0.610058], [5.61388, 0.0, 1.425316], [11.62938, 1.487, 1.425316], [9.348556, 0.0, 2.423593], [3.333056, 1.487, 2.423593], [1.306973, 0.0, 3.122386], [7.322473, 1.487, 3.122386], [5.04165, 0.0, 4.120662], [-0.97385, 1.487, 4.120662], [8.821716, 0.0, 4.935921], [2.806216, 1.487, 4.935921], [7.508562, 0.0, 1.741437], [1.493062, 1.487, 1.741437], [3.146967, 0.0, 3.804541], [9.162467, 1.487, 3.804541], [10.666239, 0.0, 1.136926], [4.650739, 1.487, 1.136926], [-0.010709, 0.0, 4.409053], [6.004791, 1.487, 4.409053]]}, "structure_after_relaxing_A": {"symbols": ["O", "O", "O", "O", "O", "O", "O", "O", "O", "O", "O", "O", "Al", "Al", "Al", "Al", "Ga", "Ga", "Ga", "Ga"], "cell": [[12.031, 0.0, 0.0], [0.0, 2.974, 0.0], [-1.41516, 0.0, 5.535791]], "positions": [[1.809234, -0.0, 0.648002], [7.824734, 1.487, 0.648002], [5.663588, -0.0, 1.438131], [11.679088, 1.487, 1.438131], [9.301031, -0.0, 2.425845], [3.285531, 1.487, 2.425845], [1.314809, -0.0, 3.109946], [7.330309, 1.487, 3.109946], [4.952252, -0.0, 4.09766], [-1.063248, 1.487, 4.09766], [8.806607, -0.0, 4.887789], [2.791107, 1.487, 4.887789], [7.492344, -0.0, 1.759351], [1.476844, 1.487, 1.759351], [3.123496, -0.0, 3.77644], [9.138996, 1.487, 3.77644], [10.650722, -0.0, 1.130637], [4.635222, 1.487, 1.130637], [-0.034882, -0.0, 4.405154], [5.980618, 1.487, 4.405154]]}}, {"material": "β-AlIn₀.₂₅Ga₀.₇₅O₃", "is_an_ordered_model_of_an_alloy": true, "strains_along_the_cell_vectors_in_the_plane_percent": [-1.49, -1.56], "principal_strains_in_the_plane_percent": [-1.56, -1.49], "strain_along_the_growth_percent": 1.22, "mean_bonds_A": {"In–O": 2.121, "Al–O": 1.936, "Ga–O in tetrahedra": 1.833, "Al–O in tetrahedra": 1.789}, "electronic_permittivity_r2scan": 3.4, "share_of_exact_exchange": 0.294, "orbitals_of_the_edges_r2scan": {"valence": {"O 2p": 0.979, "Al 3p": 0.006}, "conduction": {"O 2s": 0.286, "O 2p": 0.096, "In 5s": 0.17, "Al 3s": 0.128, "Al 3p": 0.008, "Ga 4s": 0.291, "Ga 4p": 0.016}}, "gap_eV": {"r²SCAN": 3.546, "HSE06": 4.654, "dielectric-dependent hybrid": 5.842, "that hybrid with spin–orbit coupling": 5.842}, "structure_before_relaxing_A": {"symbols": ["O", "O", "O", "O", "O", "O", "O", "O", "O", "O", "O", "O", "In", "Al", "Al", "Al", "Ga", "Ga", "Al", "Ga"], "cell": [[12.031, 0.0, 0.0], [0.0, 2.974, 0.0], [-1.353103, 0.0, 5.660882]], "positions": [[1.836274, 0.0, 0.622697], [7.851774, 1.487, 0.622697], [5.619629, 0.0, 1.454847], [11.635129, 1.487, 1.454847], [9.358331, 0.0, 2.473805], [3.342831, 1.487, 2.473805], [1.319566, 0.0, 3.187076], [7.335066, 1.487, 3.187076], [5.058269, 0.0, 4.206035], [-0.957231, 1.487, 4.206035], [8.841624, 0.0, 5.038185], [2.826124, 1.487, 5.038185], [7.515586, 0.0, 1.777517], [1.500086, 1.487, 1.777517], [3.162312, 0.0, 3.883365], [9.177812, 1.487, 3.883365], [10.670824, 0.0, 1.160481], [4.655324, 1.487, 1.160481], [0.007073, 0.0, 4.500401], [6.022573, 1.487, 4.500401]]}, "structure_after_relaxing_A": {"symbols": ["O", "O", "O", "O", "O", "O", "O", "O", "O", "O", "O", "O", "In", "Al", "Al", "Al", "Ga", "Ga", "Al", "Ga"], "cell": [[12.031, 0.0, 0.0], [0.0, 2.974, 0.0], [-1.357246, 0.0, 5.677283]], "positions": [[1.831359, -0.0, 0.644736], [7.977605, 1.487, 0.475442], [5.430504, -0.0, 1.34736], [11.713315, 1.487, 1.494412], [9.51733, 0.0, 2.629959], [3.232202, 1.487, 2.475447], [1.276603, -0.0, 3.196438], [7.42202, 1.487, 3.371072], [4.926561, -0.0, 4.137676], [-0.844475, 1.487, 4.309842], [9.018069, 0.0, 5.073098], [2.740872, 1.487, 4.918252], [7.476097, -0.0, 1.827729], [1.458487, 1.487, 1.812132], [3.082952, -0.0, 3.802085], [9.337923, 1.487, 3.979153], [10.70874, 0.0, 1.192578], [4.415701, 1.487, 1.036905], [0.072286, 0.0, 4.568821], [5.943386, 1.487, 4.479696]]}}], "superlattice": {"thicknesses_A": {"β-AlGaO₃": 13.8, "β-AlIn₀.₂₅Ga₀.₇₅O₃": 14.2}, "atoms_held": [1, 4, 7, 10, 13, 16, 19, 21, 23, 25, 26, 28, 31, 34, 37, 39, 41, 44, 46, 48, 51, 53, 54, 56, 58, 60, 63, 66, 69, 72, 75, 78, 80, 82, 85, 88, 91, 93, 95, 98], "structure_before_relaxing_A": {"symbols": ["O", "O", "O", "O", "O", "O", "O", "O", "O", "O", "O", "O", "O", "O", "O", "O", "O", "O", "O", "O", "O", "O", "O", "O", "O", "O", "O", "O", "O", "O", "Al", "Al", "Al", "Al", "Al", "Al", "Al", "Al", "Al", "Al", "Ga", "Ga", "Ga", "Ga", "Ga", "Ga", "Ga", "Ga", "Ga", "Ga", "O", "O", "O", "O", "O", "O", "O", "O", "O", "O", "O", "O", "O", "O", "O", "O", "O", "O", "O", "O", "O", "O", "O", "O", "O", "O", "O", "O", "O", "O", "In", "In", "Al", "Al", "Al", "Al", "Al", "Al", "Al", "Al", "Ga", "Ga", "Ga", "Ga", "Al", "Al", "Al", "Ga", "Ga", "Ga"], "cell": [[12.031, 0.0, 0.0], [0.0, 2.974, 0.0], [5.099985, 0.0, 28.032685]], "positions": [[1.809234, 0.0, 0.648002], [12.425074, 0.0, 6.183793], [11.009914, 0.0, 11.719584], [7.824734, 1.487, 0.648002], [6.409574, 1.487, 6.183793], [4.994414, 1.487, 11.719584], [5.663588, 0.0, 1.438131], [4.248428, 0.0, 6.973922], [2.833268, 0.0, 12.509713], [11.679088, 1.487, 1.438131], [10.263928, 1.487, 6.973922], [8.848768, 1.487, 12.509713], [9.301031, 0.0, 2.425845], [7.885871, 0.0, 7.961636], [6.470711, 0.0, 13.497427], [3.285531, 1.487, 2.425845], [1.870371, 1.487, 7.961636], [12.486211, 1.487, 13.497427], [1.314809, 0.0, 3.109946], [11.930649, 0.0, 8.645737], [7.330309, 1.487, 3.109946], [5.915149, 1.487, 8.645737], [4.952252, 0.0, 4.09766], [3.537092, 0.0, 9.633451], [10.967752, 1.487, 4.09766], [9.552592, 1.487, 9.633451], [8.806607, 0.0, 4.887789], [7.391447, 0.0, 10.42358], [2.791107, 1.487, 4.887789], [13.406947, 1.487, 10.42358], [7.492344, 0.0, 1.759351], [6.077184, 0.0, 7.295142], [4.662024, 0.0, 12.830933], [1.476844, 1.487, 1.759351], [12.092684, 1.487, 7.295142], [10.677524, 1.487, 12.830933], [3.123496, 0.0, 3.77644], [1.708336, 0.0, 9.312231], [9.138996, 1.487, 3.77644], [7.723836, 1.487, 9.312231], [10.650722, 0.0, 1.130637], [9.235562, 0.0, 6.666428], [7.820402, 0.0, 12.202219], [4.635222, 1.487, 1.130637], [3.220062, 1.487, 6.666428], [13.835902, 1.487, 12.202219], [11.996118, 0.0, 4.405154], [10.580958, 0.0, 9.940945], [5.980618, 1.487, 4.405154], [4.565458, 1.487, 9.940945], [9.645836, 0.0, 17.322855], [8.28859, 0.0, 23.000138], [3.761082, 1.487, 17.153561], [14.434836, 1.487, 22.830844], [13.244981, 0.0, 18.025479], [11.887735, 0.0, 23.702762], [7.496792, 1.487, 18.172531], [6.139546, 1.487, 23.849814], [5.300807, 0.0, 19.308078], [15.974561, 0.0, 24.985361], [11.046679, 1.487, 19.153566], [9.689433, 1.487, 24.830849], [10.448326, 0.0, 14.197274], [9.09108, 0.0, 19.874557], [7.733834, 0.0, 25.55184], [4.562743, 1.487, 14.371908], [15.236497, 1.487, 20.049191], [13.879251, 1.487, 25.726474], [14.098284, 0.0, 15.138512], [12.741038, 0.0, 20.815795], [11.383792, 0.0, 26.493078], [8.327248, 1.487, 15.310678], [6.970002, 1.487, 20.987961], [5.612756, 1.487, 26.665244], [6.158792, 0.0, 16.073934], [4.801546, 0.0, 21.751217], [15.4753, 0.0, 27.4285], [11.912595, 1.487, 15.919088], [10.555349, 1.487, 21.596371], [9.198103, 1.487, 27.273654], [15.290574, 0.0, 18.505848], [13.933328, 0.0, 24.183131], [9.272964, 1.487, 18.490251], [7.915718, 1.487, 24.167534], [12.254675, 0.0, 14.802921], [10.897429, 0.0, 20.480204], [9.540183, 0.0, 26.157487], [6.478646, 1.487, 14.979989], [5.1214, 1.487, 20.657272], [15.795154, 1.487, 26.334555], [6.492217, 0.0, 17.870697], [5.134971, 0.0, 23.54798], [12.230178, 1.487, 17.715024], [10.872932, 1.487, 23.392307], [9.244009, 0.0, 15.569657], [7.886763, 0.0, 21.24694], [6.529517, 0.0, 26.924223], [3.084109, 1.487, 15.480532], [13.757863, 1.487, 21.157815], [12.400617, 1.487, 26.835098]]}, "structure_after_relaxing_A": {"symbols": ["O", "O", "O", "O", "O", "O", "O", "O", "O", "O", "O", "O", "O", "O", "O", "O", "O", "O", "O", "O", "O", "O", "O", "O", "O", "O", "O", "O", "O", "O", "Al", "Al", "Al", "Al", "Al", "Al", "Al", "Al", "Al", "Al", "Ga", "Ga", "Ga", "Ga", "Ga", "Ga", "Ga", "Ga", "Ga", "Ga", "O", "O", "O", "O", "O", "O", "O", "O", "O", "O", "O", "O", "O", "O", "O", "O", "O", "O", "O", "O", "O", "O", "O", "O", "O", "O", "O", "O", "O", "O", "In", "In", "Al", "Al", "Al", "Al", "Al", "Al", "Al", "Al", "Ga", "Ga", "Ga", "Ga", "Al", "Al", "Al", "Ga", "Ga", "Ga"], "cell": [[12.031, 0.0, 0.0], [0.0, 2.974, 0.0], [5.099985, 0.0, 28.032685]], "positions": [[1.79855, 0.0, 0.581661], [12.425074, 0.0, 6.183793], [10.988011, -0.0, 11.74486], [7.797624, 1.487, 0.648567], [6.409574, 1.487, 6.183793], [5.022895, 1.487, 11.740589], [5.651685, 0.0, 1.3979], [4.248428, 0.0, 6.973922], [2.853788, -0.0, 12.54353], [11.692163, 1.487, 1.475446], [10.263928, 1.487, 6.973922], [8.836585, 1.487, 12.518834], [9.294825, 0.0, 2.422665], [7.885871, 0.0, 7.961636], [6.524955, -0.0, 13.558815], [3.285346, 1.487, 2.399769], [1.870371, 1.487, 7.961636], [12.477365, 1.487, 13.50263], [1.320594, 0.0, 3.100468], [11.930649, 0.0, 8.645737], [7.324318, 1.487, 3.106499], [5.915149, 1.487, 8.645737], [4.952619, 0.0, 4.084812], [3.537092, 0.0, 9.633451], [10.96302, 1.487, 4.105479], [9.552592, 1.487, 9.633451], [8.806607, 0.0, 4.887789], [7.389681, -0.0, 10.427347], [2.791107, 1.487, 4.887789], [13.41466, 1.487, 10.435402], [7.47958, -0.0, 1.763516], [6.077184, 0.0, 7.295142], [4.705506, -0.0, 12.87367], [1.49016, 1.487, 1.719454], [12.092684, 1.487, 7.295142], [10.649306, 1.487, 12.866174], [3.116548, 0.0, 3.767095], [1.708336, 0.0, 9.312231], [9.138124, 1.487, 3.777224], [7.723836, 1.487, 9.312231], [10.67663, -0.0, 1.160035], [9.235562, 0.0, 6.666428], [7.821543, -0.0, 12.207355], [4.618378, 1.487, 1.087267], [3.220062, 1.487, 6.666428], [13.847509, 1.487, 12.215525], [11.996118, 0.0, 4.405154], [10.581322, -0.0, 9.957166], [5.980618, 1.487, 4.405154], [4.571234, 1.487, 9.957208], [9.624431, 0.0, 17.311351], [8.28859, 0.0, 23.000138], [3.790525, 1.487, 17.142886], [14.434836, 1.487, 22.830844], [13.244981, 0.0, 18.025479], [11.885475, 0.0, 23.689068], [7.496792, 1.487, 18.172531], [6.147144, 1.487, 23.861186], [5.300807, 0.0, 19.308078], [15.957132, 0.0, 24.968477], [11.046679, 1.487, 19.153566], [9.70283, 1.487, 24.846801], [10.470394, -0.0, 14.231901], [9.09108, 0.0, 19.874557], [7.759952, -0.0, 25.575814], [4.555303, 1.487, 14.211117], [15.236497, 1.487, 20.049191], [13.869899, 1.487, 25.753342], [14.13159, -0.0, 15.19336], [12.741038, 0.0, 20.815795], [11.434968, 0.0, 26.501164], [8.285105, 1.487, 15.267857], [6.970002, 1.487, 20.987961], [5.581825, 1.487, 26.628085], [6.121859, 0.0, 16.04123], [4.801546, 0.0, 21.751217], [15.434038, 0.0, 27.405447], [11.926098, 1.487, 15.934099], [10.555349, 1.487, 21.596371], [9.297064, 1.487, 27.331312], [15.290574, 0.0, 18.505848], [13.913039, -0.0, 24.191392], [9.272964, 1.487, 18.490251], [7.932631, 1.487, 24.175664], [12.29685, -0.0, 14.84076], [10.897429, 0.0, 20.480204], [9.58271, -0.0, 26.195377], [6.413708, 1.487, 14.928055], [5.1214, 1.487, 20.657272], [15.768415, 1.487, 26.30947], [6.482372, 0.0, 17.851043], [5.134971, 0.0, 23.54798], [12.239355, 1.487, 17.723422], [10.872932, 1.487, 23.392307], [9.213044, -0.0, 15.562756], [7.886763, 0.0, 21.24694], [6.501379, 0.0, 26.881044], [3.153261, 1.487, 15.439536], [13.757863, 1.487, 21.157815], [12.4249, 1.487, 26.923392]]}}, "run_times": ["r²SCAN relaxation of a strained layer in the DFT code, 2 runs (20 atoms): 29 to 30 s each on 16 vCPUs (AMD EPYC, Intel Xeon).", "r²SCAN bands and permittivity of a strained layer in the DFT code, 2 runs (20 atoms): 71 to 99 s each on 16 vCPUs (AMD EPYC).", "r²SCAN, HSE06, dielectric-dependent hybrid and spin–orbit levels of a strained layer in the DFT code, 2 runs (20 atoms): 83 to 96 s each on 16 vCPUs (AMD EPYC, Intel Xeon).", "r²SCAN relaxation of the superlattice (100 atoms): 84 s on 16 vCPUs (AMD EPYC)."]}